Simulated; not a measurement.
{"formula": "K3Tm2BiSe6", "space_group": "C2/m", "property": "relaxed structure and formation energy", "method": {"name": "r²SCAN+rVV10", "program": "Our DFT code, and our DFT code for spin–orbit coupling"}, "notes": ["A learned potential took the relaxation's first steps, and DFT finished it. No distortion of lower symmetry was looked for, except any that an order of spins or orbitals brings, so the crystal may be unstable against one.", "The values with spin–orbit coupling rest on a further run, with no atom moved. All the others leave it out. In our tests on four compounds of Pb, formation energies lay 0.12 eV per atom below measured enthalpies on average without the coupling, and 0.03 below with it.", "The hull is built from a list of measured and predicted phases of these elements, in the same method. Most of those were relaxed by a learned potential and then loosely by DFT, which in a few left the potential's cell as it was.", "A label such as K1 counts that element's sites, in the structure's order.", "Our list of phases has no other structure of this formula, so none was compared.", "Tm is calculated as trivalent, with its 4f electrons held in the core, so their moment and levels are left out. Its PAW file is pslibrary's, regenerated with an added f projector that was set by agreement with VASP.", "Without spin–orbit coupling, the gap in r²SCAN+rVV10 of a compound of Pb, Bi or Po can be far wider than the real one, as it is in PbTe and Bi₂Te₃.", "With spin–orbit coupling a gap in r²SCAN+rVV10 is usually too narrow, so it needn't be nearer the real one than the gap without."], "structure": {"cell": {"a": 7.224, "b": 12.511, "c": 7.921, "beta": 107.7}, "sites": [["K", "2a", 0, 0, 0], ["K", "4g", 0, 0.3369, 0], ["Tm", "4h", 0, 0.1671, 0.5], ["Bi", "2d", 0, 0.5, 0.5], ["Se", "4i", 0.2247, 0, 0.7069], ["Se", "8j", 0.2415, 0.328, 0.7082]], "relaxed_in": "r²SCAN+rVV10", "before_relaxation": {"source": "a calculated one from the Alexandria database", "space_group": "C2/m", "cell": {"a": 7.314, "b": 12.669, "c": 8.057, "beta": 107.63}, "sites": [["K", "2a", 0, 0, 0], ["K", "4g", 0, 0.3365, 0], ["Tm", "4h", 0, 0.1671, 0.5], ["Bi", "2d", 0, 0.5, 0.5], ["Se", "4i", 0.2241, 0, 0.7047], ["Se", "8j", 0.2406, 0.328, 0.7055]]}}, "values": {"formation_energy_eV_per_atom": -1.67, "energy_above_hull_meV_per_atom": 1, "band_gap_eV": 2.91, "gap_is_direct": false, "least_direct_gap_eV": 3.2, "density_g_per_cm3": 5.54, "volume_Å3_per_atom": 28.42, "magnetic_order_without_4f_moments": "none", "formation_energy_with_spin_orbit_eV_per_atom": -1.642, "band_gap_with_spin_orbit_eV": 2.32, "least_direct_gap_with_spin_orbit_eV": 2.35, "dimensions_of_bonding": 3, "is_polar": false, "nearest_neighbours_Å": {"Tm–Se": 2.84, "Bi–Se": 2.94, "K–Se": 3.21}, "neighbours": {"K1": "6 Se (2 at 3.21 and 4 at 3.29 Å) [KSe₆ octahedron, angles 78 to 102°]", "K2": "6 Se (2 at 3.23, 2 at 3.27 and 2 at 3.29 Å) [KSe₆ octahedron, angles 78 to 103°]", "Tm": "6 Se at 2.84 Å [TmSe₆ octahedron, angles 85 to 93°]", "Bi": "6 Se at 2.94 Å [BiSe₆ octahedron, angles 86 to 94°]", "Se1": "2 Tm at 2.84 Å, 1 Bi at 2.94 Å and 3 K (1 at 3.21 and 2 at 3.27 Å)", "Se2": "2 Tm at 2.84 Å, 1 Bi at 2.94 Å and 3 K (1 at 3.23 and 2 at 3.29 Å)"}, "lowest_mixture_of_other_formulas": [{"formula": "KTmSe2", "space_group": "R-3m", "share_of_atoms": 0.667, "formation_energy_eV_per_atom": -2.042, "structure_is_by_analogy": true}, {"formula": "KBiSe2", "space_group": "R-3m", "share_of_atoms": 0.333, "formation_energy_eV_per_atom": -0.928}], "energy_above_that_mixture_meV_per_atom": 1}, "notes_on_the_results": {"notes": ["Through its 6 Se, Tm shares edges with 3 Tm and 3 Bi. Through its 6 Se, Bi shares edges with 6 Tm. That count leaves out K.", "The formation energy is relative to bcc K, hcp Tm (with weak ferromagnetic 5d moments in r²SCAN+rVV10; another order or stacking of that metal may lie slightly lower), rhombohedral Bi and trigonal Se.", "Formation energies here have false steps from one lanthanide to the next. The energy above the hull mostly cancels these steps. These calculations overstate the lanthanides' contraction. In our r²SCAN tests against measured cells, insulators' volumes were typically 2% too large with Pr or Nd and 1 to 2% too small with Dy to Tm, against 0.5% too large with Y, La or Lu. Tm's empty 4f level may really lie below the conduction band, and narrow the gap.", "No moments survive from a start with parallel spins.", "The band gap is indirect, from a point near k = (0.21, 0, −0.09) to the zone-boundary point k = (0, 1, 0). The least direct gap lies at a point near k = (0.16, 0, −0.15). Here k is in the reciprocal axes of the conventional cell.", "The earlier builds can't add it with PAW files that hold 4f electrons in the core. The two runs' gaps are 2.30 eV with the coupling and 2.90 eV without it, and the gap that is given adds that change to the ground state's own."], "on_the_method": {"known_error": "On compounds with a large volume per atom in our tests, it missed measured formation enthalpies by 0.06 eV per atom and volumes by 1.7% on average. Its competing phases and elements may have used any of our builds. Put on one zero, their energies agreed within 0.13 meV per atom in nine of ten, but about one magnetic run in fifty ended in another state."}}, "run_times": {"relaxation_and_ground_state": ["The learned potential PET-OMat, first guess at the structure, which DFT may not use (12 atoms): 14 s on 4 vCPUs (AMD EPYC).", "Our DFT code, r²SCAN+rVV10 single point (12 atoms, 30 k-points, spin-polarised): 28 s on 4 vCPUs (Intel Xeon).", "Our DFT code, r²SCAN+rVV10 single point (12 atoms, 5×5×5 k-mesh): 8 s on 16 vCPUs (Intel Xeon).", "Our DFT code, r²SCAN+rVV10 relaxation (12 atoms, 30 k-points, 5 steps): 17 s on 16 vCPUs (Intel Xeon).", "Our DFT code, r²SCAN+rVV10 single point with band energies, 2 runs (12 atoms, 30 k-points): 11 s (bands at 70 k-points) and 11 s (bands at 39 k-points) on 16 vCPUs (Intel Xeon).", "Our DFT code, r²SCAN+rVV10 single point with band energies (12 atoms, 30 k-points, bands at 22 k-points): 27 s on 4 vCPUs (Intel Xeon).", "Our DFT code, r²SCAN+rVV10 single point with band energies (12 atoms, 3×3×3 k-mesh, bands at 13 k-points): 26 s on 4 vCPUs (Intel Xeon).", "Our DFT code, r²SCAN+rVV10+SOC single point with band energies (12 atoms, 3×3×3 k-mesh, bands at 13 k-points, with a search for the band edges over many further k-points): 2.2 min on 4 vCPUs (Intel Xeon).", "Together these used 28 vCPU-minutes."]}}